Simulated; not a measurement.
{"formula": "Cr5CoRh6", "space_group": "Immm", "property": "Bader charges", "method": {"name": "r²SCAN, with Bader's analysis of the density", "program": "our DFT code", "known_error": "In our tests on over 100 crystals, our DFT code's and VASP's mean charges of an element differed by 0.01 e in the median, and by about 0.3 e at most, in perchlorates, where our DFT code's match a calculation with all the electrons."}, "notes": ["Sites are numbered by element in the order of the structure's list, and are given only where an element's atoms differ by 0.05 e or more.", "A Bader charge is not an oxidation state: in a salt it's usually smaller, and in an alloy it also counts how the atoms share the space.", "Our own script averages the atoms' charges, and gives any maximum of the density on a bond between two like atoms of a non-metal or metalloid to those atoms.", "Electrons between the atoms, as in an electride, count as an atom's unless the density has a maximum there.", "The remaining notes are on the crystal's structure and ground state.", "r²SCAN puts the magnetic metals Cr, Fe and Co too low in energy beside many of their compounds, so one that has been made can seem unstable, most of all where that element is among its competing phases.", "r²SCAN can give a metal moments that are too large, or that the real one lacks, and can choose the wrong order.", "r²SCAN's large moments on Cr made several metals' volumes over 5% too large in our tests."], "structure": {"cell": {"a": 3.827, "b": 7.289, "c": 11.478}, "sites": [["Cr", "2a", 0, 0, 0], ["Cr", "4i", 0, 0, 0.3323], ["Cr", "4j", 0.5, 0, 0.1632], ["Co", "2d", 0.5, 0, 0.5], ["Rh", "4h", 0, 0.2424, 0.5], ["Rh", "8l", 0, 0.254, 0.1652]], "relaxed_in": "r²SCAN", "starting_structure": "a calculated one from the Alexandria database"}, "values": {"mean_charges_e": {"Cr": 0.83, "Co": 0.22, "Rh": -0.73}, "charges_of_unlike_sites_e": {"Cr1": 0.79, "Cr2": 0.87, "Cr3": 0.82}, "mean_basin_volumes_Å3": {"Cr": 10.2, "Co": 11.0, "Rh": 16.3}}, "ground_state": {"method": "r²SCAN", "program": "our DFT code", "energy_above_hull_meV_per_atom": 20, "magnetic_order": "antiferromagnetic"}, "run_times": {"this_property": ["Our DFT code, r²SCAN single point with Bader charges (24 atoms, 270 k-points, spin-polarised): 95 s on 16 vCPUs (AMD EPYC)."]}}